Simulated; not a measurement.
{"film": "amorphous In–Zn oxide (In:Zn = 1:3)", "defect": "one added H", "method": "Plane-wave PAW DFT in VASP 6.6.1, with the potentials In_d, Ga_d_GW, Zn, O and H, at 450 eV, in a periodic amorphous cell of about 72 metal atoms, made self-consistent at the one k-point (¼, ¼, ¼). Each run begins with a rough one in PBEsol, which in a charged cell gives a BRMIX warning, as it starts from neutral atoms. Every run is a single point at a structure that r²SCAN relaxed in our DFT code, in a cell that a learned potential had quenched. A defect's structure is a minimum from a search about one site. It needn't be the lowest there, nor its charge the stable one. The cell has one defect for about 100 O, and a uniform background cancels any charge. Its O are matched to the perfect film's by the least movement, which also names any vacant site, and a distance from the defect is from the nearest of that site and its H. r²SCAN and LAK are meta-GGAs, and HSE06 is a screened hybrid. A shift is a core electron's binding energy, as XPS sees it, less its element's mean in the perfect cell. An initial-state shift has no hole, and is that of the depth of r²SCAN's 1s level, for the metals too. A shift with the hole comes from the cost in total energy of taking an electron from one atom's O 1s, In 3d, Ga 2p or Zn 2p shell and out of the cell, while the valence electrons relax, without spin, and the atoms and the other core electrons are held. That cost less the 1s level's depth is set against its mean over eight O, or two atoms of that metal, drawn at random from the perfect cell, and the difference is added to the initial-state shift. A defect's cell is aligned with the perfect one on the levels of the half of the atoms that lie furthest from the defect. The atoms described are any hydroxyl's O, the nearest metal to any H on metal and, where electrons are trapped, the nearby metal or pair of metals whose spheres gain most s electrons in r²SCAN. Beside an H, those must also match the metals that hold the electrons in our DFT code. If that leaves no O or no metal, the most changed one is added, which is that within 4 Å whose 1s level the defect moves most, up or down. In, Ga and Zn count as bonded to O within 2.65, 2.35 and 2.5 Å, and to H within 2.45, 2.2 and 2.25, and H to O within 1.3.", "film's_making": "The film is modelled by 7 cubic, periodic and stoichiometric cells of 153 atoms, with no surface and no hydrogen of their own. A learned potential cooled each from a melt, at 30 K/ps from 1,900 to 700 K, at no pressure. Most compositions were cooled more slowly, but those like this one then tend to crystallise. 3 more of this film's cells were dropped for beginning to crystallise. r²SCAN relaxed the cells to zero pressure, though a cube keeps a shear stress of about 1 GPa, and aged them: it put a vacancy (neutral, and +2) or a proton at each O, or a hydride beside each metal atom, relaxed, undid that and relaxed again, and kept any form that was over 0.04 eV lower with no O–O or metal–metal bond. A wider search can still find lower ones. A sputtered or ALD film isn't made so, and its structure may differ.", "known_errors": "An initial-state shift can have the wrong sign beside a defect: in our first 450 or so defects, r²SCAN's hole added 0.4 to 1.0 eV at a hydroxyl, and took 0.3 to 1.0 eV from a metal with trapped electrons, 0.2 ± 0.1 from a hydride's metal and 0.1 ± 0.2 from an O beside a vacancy. Beside a charged defect that was alone, with no free carriers, the shifts would be roughly 0.2 eV higher for each positive charge and lower for each negative one, which can be 100% of them, and that isn't added. The few drawn atoms leave the zero of the shifts with a hole unsure by about 0.04 eV, or 8% of a shift of 0.5 eV. In five defects' cells, a cutoff of 600 eV or four k-points moved r²SCAN's shifts by at most 0.01 eV, or 2% of their mean size. Between gases, such shifts were within about 5% of those of PySCF with all electrons, though each metal had only two or three gases. No larger cell was tried, and no second code has repeated a film.", "lab_check": "Against hydroxyls' measured O 1s shifts in eight crystalline hydroxides and oxyhydroxides, r²SCAN's were 14% (0.16 eV) off on average, mostly too small, which passes our bar of 25%. LAK's and HSE06's were 12% off. In amorphous InGaZnO₄, ZnGa₂O₄ and ZnAl₂O₄, seven separations of O 1s from a metal's line, less the same in that metal's own oxide, were 92% (0.23 eV) off in r²SCAN, which misses that bar, though the sources themselves scatter by 0.1 to 0.3 eV. The shifts of metal–metal bonds in GaSe and InSe had the right sign and were 33% too small, but are too few for a test. No shift at a vacancy or a hydride was checked.", "series": "XPS shifts: added H atoms in amorphous In–Zn oxide (In:Zn = 1:3)", "cell": {"name": "cell 6, site 104", "atoms_with_no_defect": "In18 Zn54 O81", "side_Å": 12.46, "film's_density_g/cm³": 6.03}, "charge": "−1", "hydrogen_is": "H on metal", "atoms_within_4_Å_of_the_defect_or_described_below,_by_their_numbers_in_this_cell,_xyz_in_Å": "H 153: 0.00 0.00 0.00; Zn 49: -1.43 -0.64 0.60; In 14: 1.31 0.53 1.20; Zn 71: 0.25 -1.96 -1.05; O 107: 1.45 -1.85 0.47; O 126: -2.24 0.68 -0.58; In 17: 0.62 1.23 -2.09; O 90: 2.18 1.18 -0.71; O 98: 0.00 -0.66 -2.50; O 110: -0.32 1.94 1.75; O 104: -1.61 -2.36 -0.33; Zn 36: -1.67 2.34 0.28; O 117: -1.41 -0.94 2.50; O 76: -0.47 2.84 -1.34; O 136: 0.99 -0.25 3.20; Zn 55: -1.86 -0.22 -2.82; O 86: 3.36 -0.10 1.67; In 1: 3.51 -1.47 0.04; In 11: -0.67 0.96 3.72; In 10: 0.10 -2.31 3.21; Zn 65: 0.77 3.59 1.52", "about_this_form": ["This form came from a search for H on metal, which usually isn't the lowest at this charge: in r²SCAN a hydroxyl beside a metal–metal bond is often lower."], "atoms": [{"line": "O 1s of atom 107", "is": "the most changed O within 4 Å", "neighbours_(and_how_many_O_each_metal_has)": "Zn at 1.94 Å (4 O), Zn at 1.98 Å (4 O), In at 2.14 Å (5 O), In at 2.49 Å (6 O)", "from_the_defect_Å": 2.4, "in_the_perfect_film": "Zn at 1.95 Å (4 O), Zn at 2.14 Å (5 O), In at 2.24 Å (5 O), In at 2.27 Å (6 O)", "moved_from_there_Å": 0.31, "initial-state_shift_in_r²SCAN_eV": -0.46, "of_which_the_change_from_the_perfect_film_eV": -0.61, "shift_with_the_hole_eV": {"r²SCAN": -0.5, "LAK": -0.51, "HSE06": -0.54}}, {"line": "Zn 2p of atom 49", "is": "the nearest metal to an H on metal", "neighbours": "O at 1.93, 1.94 and 1.96 Å; H at 1.68 Å; nearest metal Zn at 2.70 Å", "from_the_defect_Å": 1.68, "in_the_perfect_film": "O at 1.88, 1.88 and 1.92 Å; nearest metal Zn at 2.74 Å", "moved_from_there_Å": 0.2, "initial-state_shift_in_r²SCAN_eV": 0.34, "of_which_the_change_from_the_perfect_film_eV": -0.47, "shift_with_the_hole_eV": {"r²SCAN": -0.08, "LAK": -0.13, "HSE06": -0.12}}], "other_atoms_within_4_Å": {"columns": "the atom (and its neighbours), its distance from the defect in Å, its initial-state shift in r²SCAN, and the change in that from the perfect film, in eV", "rows": ["In 14 (6 O and 1 H, was 6 O) 1.86 0.04 -0.05", "Zn 71 (4 O and 1 H, was 4 O) 2.24 -0.41 -0.10", "O 126 (InZn3, was InZn2) 2.41 -0.51 -0.35", "In 17 (4 O) 2.50 0.00 -0.02", "O 90 (In2Zn) 2.57 -0.13 -0.16", "O 98 (InZn2) 2.59 -0.37 -0.04", "O 110 (In2Zn2) 2.64 -0.25 -0.35", "O 104 (Zn4) 2.88 -0.28 -0.14", "Zn 36 (4 O) 2.89 -0.26 -0.07", "O 117 (In3Zn) 3.02 -0.14 -0.26", "O 76 (InZn3) 3.18 -0.01 -0.05", "O 136 (In4) 3.36 0.00 0.00", "Zn 55 (5 O, was 4 O) 3.38 -0.32 -0.01", "O 86 (In3Zn) 3.76 0.09 -0.07", "In 1 (5 O) 3.80 -0.03 -0.13", "In 11 (6 O) 3.90 -0.03 -0.04", "In 10 (5 O) 3.95 -0.07 -0.05", "Zn 65 (4 O) 3.97 0.01 -0.16"]}, "initial-state_shifts_in_r²SCAN_of_the_cell's_81_O": {"mean_change_from_the_perfect_film_of_the_10_within_4_Å_eV": -0.2, "greatest_eV": {"here": 0.7, "at_the_same_sites_in_the_perfect_film": 0.8}, "number_over_+0.8_eV": {"here": 0, "at_the_same_sites_in_the_perfect_film": 1}}, "rough_addition_to_the_shifts_beside_the_defect_if_it_were_alone,_with_no_background_or_free_carriers,_as_a_point_charge_in_the_film's_calculated_static_permittivity_eV": -0.2, "mean_seconds_for_one_hole_on_16_vCPUs,_with_the_last_two_starting_from_r²SCAN's_orbitals": {"the start in PBEsol": 202, "r²SCAN": 377, "LAK": 567, "HSE06": 1866}, "run_times": ["r²SCAN ground state, with core levels and field gradients, in VASP, 2 runs (153 to 154 atoms): 536 to 580 s each on 16 vCPUs (AMD EPYC, Intel Xeon).", "single points with a core hole in r²SCAN, then LAK, then HSE06, in VASP, 2 runs (154 atoms): 2,848 to 3,180 s each on 16 vCPUs (AMD EPYC).", "LAK ground state, with core levels and field gradients, in VASP (154 atoms): 455 s on 16 vCPUs (Intel Xeon).", "HSE06 ground state, with core levels and field gradients, in VASP (154 atoms): 2,830 s on 16 vCPUs (AMD EPYC)."]}